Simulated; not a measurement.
{"formula": "ScIrAl", "space_group": "P-62m", "property": "plasma frequency and Fermi velocity", "method": {"name": "r²SCAN", "program": "The DFT code and BoltzTraP2 26.3.1", "known_error": "In our tests on 28 metals, its plasma frequencies missed the measured ones by 13% in the median and were mostly too high, most of all in the magnets Fe and FeSn, at 1.7 and 2.6 times the measured."}, "notes": ["BoltzTraP2 interpolated the bands from 312 irreducible k-points. The sums over the Fermi surface are at 300 K, without spin–orbit coupling. The plasma frequency is Drude's, unscreened. All electrons are taken to have one mean free path λ, which isn't calculated. Correlations that make electrons heavier are left out."], "values": {"plasma_frequency_eV": 3.58, "rms_fermi_velocity_1e5_m_per_s": 3.6, "resistivity_times_mean_free_path_1e-16_ohm_m2": 14.9, "lowest_plasma_frequency_eV": 2.73, "highest_plasma_frequency_eV": 4.87, "resistivity_times_mean_free_path_along_best_axis_1e-16_ohm_m2": 7.72, "resistivity_times_mean_free_path_along_worst_axis_1e-16_ohm_m2": 28.1}, "structure": {"cell": {"a": 6.81, "c": 3.825}, "sites": [["Sc", "3f", 0.4098, 0, 0], ["Ir", "1a", 0, 0, 0], ["Ir", "2d", "1/3", "2/3", 0.5], ["Al", "3g", 0.7511, 0, 0.5]], "relaxed_in": "r²SCAN", "starting_structure": "a calculated one from the Open Quantum Materials Database"}, "ground_state": {"method": "r²SCAN", "program": "dft", "energy_above_hull_meV_per_atom": 58, "magnetic_order": "none"}, "notes_on_the_results": {"notes": ["The plasma frequency is 2.73 eV in the ab plane and 4.87 along c, with a root mean square of 3.58. On their own k-mesh, these sums have 0.65 states per eV and atom at the Fermi level.", "The resistivity times λ is 28.1 × 10⁻¹⁶ Ω m² in the ab plane and 7.72 along c, with a harmonic mean of 14.9.", "The remaining notes are on the crystal's structure and ground state.", "Another structure of this formula, one from OQMD in space group Pnma, lies 37 meV per atom below the crystal."]}, "run_times": {"this_property": ["r²SCAN single point with band energies, 2 runs (9 atoms, 360 k-points): 24 s (bands at 56 k-points) and 29 s (bands at 126 k-points) on 4 vCPUs (Intel Xeon).", "r²SCAN single point with band energies, 3 runs (9 atoms, 360 k-points): from 17 s to 26 s (both of those: bands at 320 k-points) on 16 vCPUs (Intel Xeon), summing to 62 s.", "BoltzTraP2, band interpolation and Boltzmann transport, 3 runs (9 atoms, 6 bands): from 4 s (312 irreducible k-points) to 5 s (126 irreducible k-points) on 4 vCPUs (AMD EPYC), summing to 14 s.", "Together these used 21 vCPU-minutes."]}}